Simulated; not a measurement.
{"formula": "PtCrSbO6", "space_group": "P4_2nm", "property": "lattice thermal conductivity", "of": {"temperature_K": 600}, "method": {"name": "the phonons' Boltzmann equation with three-phonon, four-phonon and isotope scattering but none by spins, and wave-like tunnelling between branches, on forces from r²SCAN+U", "program": "The DFT code, phono3py 4.13 and FourPhonon 1.3, with our own scripts for the force constants", "known_error": "In our test of r²SCAN near 300 K on 44 crystals that are bonded in three dimensions, it lay typically 13% above single crystals' measured values and 50% above polycrystals', and one in ten was off by a factor of 2. None of those was a metal or a magnet, or held hydrogen."}, "notes": ["The conductivity is a mean over directions, for the perfect lattice as it is at 0 K, whether or not that survives to this temperature.", "The force constants were fitted to the forces in 40 randomly displaced supercells, with Born charges found by perturbation theory with PBEsol+U, on the crystal as relaxed in that, with a U of 2.8 eV on Cr.", "The forces are those of the antiferromagnetic state that was calculated, at 0 K. Heat that the spins carry is left out, and so is their scattering of phonons. That scattering would lower the lattice's part, above all where the spins are disordered. In our test at 300 K, MnF₂, MnO and MnTe, and NiO and Fe₂O₃ with a U, came out at 0.7 to 1.4 times their measured conductivities, but Cr₂O₃ at 3.4 times.", "The strongest bonds set the cubic forces' share, which says little of a loosely held atom.", "The carriers' medians are weighted by the heat that each mode carries, and that of the free path needn't be the product of the other two. These medians follow whichever modes still carry the heat, so more scattering can raise them.", "Branches are counted from the lowest at each wavevector.", "The phonons' mesh has 405 wavevectors, and a listed mode's share of the heat is that of all its equivalent wavevectors together. The modes nearest Γ also stand for the longer waves that the mesh misses, so their shares, and those of the lowest frequencies, depend on the mesh.", "Tunnelling between branches is in the conductivity, and is left out of the shares of the heat and of the medians.", "The crystal is taken as perfectly ordered, and any mixing of its elements on one kind of site, as in a solid solution, would usually lower the conductivity, and greatly if their masses differ widely.", "An element's sites are numbered in the order in which the structure lists them.", "The heat capacity and the diffusivity too are the vibrations' alone.", "Wavevectors q are in the reciprocal axes of the conventional cell.", "The values leave out spin–orbit coupling.", "The remaining notes are on the crystal's structure and ground state.", "In our tests on oxides, the gap in r²SCAN with a U missed measured ones by 0.5 eV on average, and was about as often too wide as too narrow.", "r²SCAN+U can choose the wrong magnetic order, or give one to a crystal that really has none."], "values": {"conductivity_W_per_m_K": 14, "conductivity_by_axis_W_per_m_K": {"a": 13, "b": 13, "c": 18}, "isotopically_pure_conductivity_W_per_m_K": 14, "conductivity_in_100_nm_grains_W_per_m_K": 9.2, "conductivity_by_axis_within_one_100_nm_grain_W_per_m_K": {"a": 8.6, "b": 8.6, "c": 10}, "frequency_below_which_heat_is_carried_in_100_nm_grains_cm-1": {"50%": 109, "90%": 231}, "percent_of_heat_by_the_lowest_three_branches_in_100_nm_grains": 64, "lattice_thermal_diffusivity_mm2_per_s": 4.1, "isochoric_heat_capacity_MJ_per_m3_K": 3.46, "heat_carriers": {"median_free_path_nm": 47, "median_speed_km_per_s": 3.6, "median_lifetime_ps": 11, "percent_of_heat_capacity_that_carries_half_the_heat": 1.2}, "frequency_below_which_heat_is_carried_cm-1": {"50%": 92, "90%": 174}, "percent_of_heat_by_frequency_cm-1": {"0 to 50": 17, "50 to 100": 41, "100 to 150": 27, "150 to 200": 7, "200 to 250": 2, "250 to 300": 2, "over 300": 3}, "percent_of_heat_by_branch": {"1": 32, "2": 22, "3": 20, "4": 4, "5": 6, "6": 3, "7 to 54": 12}, "modes_that_carry_the_most_heat": [{"branch": 3, "at": "q = (1/9, 0, 1/5)", "equivalent_wavevectors": 8, "frequency_cm-1": 75, "speed_km_per_s": 7.0, "lifetime_ps": 17, "percent_of_heat": 4.0}, {"branch": 3, "at": "q = (0, 0, 1/5)", "equivalent_wavevectors": 2, "frequency_cm-1": 57, "speed_km_per_s": 7.9, "lifetime_ps": 49, "percent_of_heat": 3.9}, {"branch": 1, "at": "q = (1/9, 0, 0)", "equivalent_wavevectors": 4, "frequency_cm-1": 31, "speed_km_per_s": 3.8, "lifetime_ps": 75, "percent_of_heat": 3.2}, {"branch": 1, "at": "q = (1/9, 0, 1/5)", "equivalent_wavevectors": 8, "frequency_cm-1": 39, "speed_km_per_s": 3.6, "lifetime_ps": 48, "percent_of_heat": 3.0}, {"branch": 3, "at": "q = (1/9, 0, 0)", "equivalent_wavevectors": 4, "frequency_cm-1": 47, "speed_km_per_s": 5.7, "lifetime_ps": 23, "percent_of_heat": 2.2}, {"branch": 5, "at": "q = (1/9, 0, 2/5)", "equivalent_wavevectors": 8, "frequency_cm-1": 121, "speed_km_per_s": 6.7, "lifetime_ps": 12, "percent_of_heat": 2.1}, {"branch": 1, "at": "q = (1/9, 1/9, 1/5)", "equivalent_wavevectors": 8, "frequency_cm-1": 37, "speed_km_per_s": 3.4, "lifetime_ps": 35, "percent_of_heat": 1.8}, {"branch": 2, "at": "q = (1/9, 1/9, 1/5)", "equivalent_wavevectors": 8, "frequency_cm-1": 59, "speed_km_per_s": 4.3, "lifetime_ps": 22, "percent_of_heat": 1.8}], "heat_capacity_weighted_anharmonic_linewidth_percent_of_frequency": 1.3, "cubic_forces_at_classical_thermal_displacements_percent_of_harmonic": 18, "four_phonon_percent_of_heat_carrying_phonons_scattering": 13, "tunnelling_percent_of_conductivity": 3}, "structure": {"cell": {"a": 4.579, "c": 9.303}, "sites": [["Pt", "2a", 0, 0, 0], ["Cr", "2a", 0, 0, 0.3335], ["Sb", "2a", 0, 0, 0.6657], ["O", "4c", 0.1924, 0.1924, 0.1694], ["O", "4c", 0.1917, 0.1917, 0.4995], ["O", "4c", 0.194, 0.194, 0.8314]], "relaxed_in": "r²SCAN+U (U = 1 eV on Cr)", "starting_structure": "a calculated one from the Alexandria database"}, "ground_state": {"method": "r²SCAN+U", "program": "dft", "energy_above_hull_meV_per_atom": 0, "magnetic_order": "antiferromagnetic"}, "notes_on_the_results": {"notes": ["The conductivity would be 17% higher without four-phonon scattering, and unchanged in the relaxation-time approximation.", "Our own correction for the longest sound waves, which phono3py's mesh samples poorly, gives 11% of the conductivity.", "The grains' walls are taken to scatter every phonon. The conductivity in grains includes 0.49 W/(m K) of tunnelling, which was calculated again with the walls' scattering added to the modes' widths. The values by axis within one grain include tunnelling.", "Tunnelling isn't calculated again for the mean values without four-phonon scattering and with one isotope of each element, but is held at 0.49 W/(m K).", "By the fitted force constants, the lowest optical mode at Γ is 87 cm⁻¹, moving the atoms mostly perpendicular to c, with 100% of its kinetic energy on O (37% on O1 and 32% on O2); and the lowest mode of the waves that double the cell, at Z, is 65 cm⁻¹, moving the atoms mostly perpendicular to c, with 41% of its kinetic energy on Pt, 28% on Sb, 20% on O and 11% on Cr. A mode can be low because its atoms are heavy, so these shares needn't show which atom is held most loosely.", "A separate calculation of its harmonic spectrum, by frozen waves, found no imaginary mode at its own wavevectors."]}, "run_times": {"this_property": ["Drawing of randomly displaced supercells: 3 s on 4 vCPUs (AMD EPYC).", "r²SCAN+U single point, 44 runs (spin-polarised): from 29 s (144 atoms, 4 k-points) to 3.9 min (180 atoms, 12 k-points) on 16 vCPUs, summing to 66 min.", "PBEsol+U single point (36 atoms, 32 k-points, spin-polarised): 27 s on 4 vCPUs (AMD EPYC).", "PBEsol+U single point (36 atoms, 100 k-points, spin-polarised): 19 s on 16 vCPUs (AMD EPYC).", "PBEsol+U relaxation (36 atoms, 32 k-points, spin-polarised, 6 steps): 19 s on 16 vCPUs (AMD EPYC).", "PBEsol+U single point with band energies, 2 runs (36 atoms, 100 k-points, spin-polarised): 31 s (bands at 18 k-points) and 44 s (bands at 40 k-points) on 16 vCPUs (AMD EPYC).", "PBEsol+U DFPT permittivity and Born charges with their ground state (36 atoms, 75 k-points, further k-points of its own for the field's response, spin-polarised): 1.9 min on 16 vCPUs (AMD EPYC).", "phono3py and FourPhonon, phonon Boltzmann transport with three-phonon scattering and randomly sampled four-phonon processes, after a fit of force constants to given forces (18 atoms, 405 three-phonon q-points): 3.6 min on 16 vCPUs (Intel Xeon).", "Together these used 19 vCPU-hours."]}}